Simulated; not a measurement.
{"formula": "AgGa2Al3", "space_group": "C2/m", "property": "relaxed structure and formation energy", "method": {"name": "r²SCAN", "program": "dft", "known_error": "On alloys and other crystals with few anions or none in our tests, it missed measured formation enthalpies by 0.05 eV per atom and volumes by 1.5% on average. Its competing phases and elements may have used any of our builds. Put on one zero, their energies agreed within 0.13 meV per atom in nine of ten, but about one magnetic run in fifty ended in another state."}, "notes": ["The hull is built from a list of measured and predicted phases of these elements, in the same method. Most of those were relaxed by a learned potential and then loosely by DFT, which in a few left the potential's cell as it was.", "In our tests the cohesive energies of 22 transition metals missed by 0.4 eV per atom on average, and a compound carries its elements' errors in proportion.", "The states at the Fermi level are averaged over about 0.1 eV.", "A label such as Ga1 counts that element's sites, in the structure's order.", "The formation energy is relative to fcc Ag, α-Ga and fcc Al.", "Our list of phases has no other structure of this formula, so none was compared."], "structure": {"cell": {"a": 5.109, "b": 8.829, "c": 8.951, "beta": 100.93}, "sites": [["Ag", "4g", 0, 0.3337, 0], ["Ga", "2a", 0, 0, 0], ["Ga", "2d", 0, 0.5, 0.5], ["Ga", "4h", 0, 0.167, 0.5], ["Al", "4i", 0.2508, 0, 0.7471], ["Al", "8j", 0.2488, 0.3323, 0.7479]], "relaxed_in": "r²SCAN", "before_relaxation": {"source": "a calculated one from the Alexandria database", "space_group": "C2/m", "cell": {"a": 5.4, "b": 9.355, "c": 8.488, "beta": 102.6}, "sites": [["Ag", "4g", 0, 0.3338, 0], ["Ga", "2a", 0, 0, 0], ["Ga", "2d", 0, 0.5, 0.5], ["Ga", "4h", 0, 0.1633, 0.5], ["Al", "4i", 0.2562, 0, 0.746], ["Al", "8j", 0.2467, 0.3301, 0.7463]]}}, "values": {"formation_energy_eV_per_atom": 0.062, "energy_above_hull_meV_per_atom": 77, "cohesive_energy_eV_per_atom": 3.16, "band_gap_eV": 0.0, "states_at_fermi_level_per_eV_per_atom": 0.38, "unenhanced_sommerfeld_coefficient_mJ_per_K2_per_mol_of_atoms": 0.91, "density_g_per_cm3": 5.5, "volume_Å3_per_atom": 16.52, "magnetic_order": "none", "dimensions_of_bonding": 3, "is_polar": false, "nearest_neighbours_Å": {"Ga–Al": 2.75, "Ag–Al": 2.79}, "neighbours": {"Ag": "6 Al at 2.79 Å, 3 Ag (1 at 2.94 and 2 at 2.95 Å) and 3 Ga at 2.95 Å [cuboctahedron]", "Ga1": "6 Al (4 at 2.80 and 2 at 2.81 Å) and 6 Ag at 2.95 Å [cuboctahedron]", "Ga2": "6 Al (2 at 2.75 and 4 at 2.77 Å) and 6 Ga (2 at 2.94 and 4 at 2.95 Å) [cuboctahedron]", "Ga3": "6 Al (4 at 2.76 and 2 at 2.77 Å) and 6 Ga (3 at 2.94 and 3 at 2.95 Å) [cuboctahedron]", "Al1": "4 Ga (1 at 2.75, 2 at 2.76 and 1 at 2.81 Å), 2 Ag at 2.79 Å and 6 Al (2 at 2.93, 2 at 2.94 and 2 at 2.96 Å) [cuboctahedron]", "Al2": "4 Ga (1 at 2.76, 2 at 2.77 and 1 at 2.80 Å), 2 Ag at 2.79 Å and 6 Al (1 at 2.93, 3 at 2.94 and 2 at 2.96 Å) [cuboctahedron]"}, "lowest_mixture_of_other_formulas": [{"formula": "AgAl", "space_group": "Pmmn", "share_of_atoms": 0.333, "formation_energy_eV_per_atom": -0.043, "structure_is_from": "Alexandria"}, {"formula": "Al", "share_of_atoms": 0.333}, {"formula": "Ga", "share_of_atoms": 0.333}], "energy_above_that_mixture_meV_per_atom": 77}, "notes_on_the_results": {"notes": ["DFT reaches this structure both by itself and after a learned potential has taken the relaxation's first steps. No distortion of lower symmetry was looked for, except any that an order of spins or orbitals brings, so the crystal may be unstable against one.", "No moments survive from a start with parallel spins."]}, "run_times": {"relaxation_and_ground_state": ["The learned potential PET-MAD, first guess at the structure, which DFT may not use (12 atoms): 13 s on 4 vCPUs (AMD EPYC).", "r²SCAN single point, 3 runs (12 atoms): from 9 s (168 k-points, light settings) to 15 s (48 k-points, spin-polarised) on 4 vCPUs (AMD EPYC), summing to 36 s.", "r²SCAN single point, 2 runs (12 atoms): 6 s (480 k-points) and 7 s (168 k-points, spin-polarised, light settings) on 16 vCPUs (AMD EPYC).", "r²SCAN relaxation, 5 runs (12 atoms): from 7 s (75 k-points, 5 steps) to 32 s (480 k-points, 9 steps) on 16 vCPUs (AMD EPYC), summing to 1.7 min.", "r²SCAN single point with band energies (12 atoms, 288 k-points, bands at 358 k-points): 16 s on 16 vCPUs (AMD EPYC).", "Together these used 38 vCPU-minutes."]}}